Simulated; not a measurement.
{"formula": "CuFeO2", "space_group": "R-3m", "property": "the electronic and static permittivities, Born charges and optical vibrations at Γ", "method": {"name": "the dielectric response, starting from the crystal as relaxed in PBE+U (U = 3.5 eV on Fe)", "program": "our DFT code", "run_in": "PBE+U", "as_run": ["Our DFT code calculated the response to a field and the vibrations at Γ by perturbation theory in PBE+U, for the relaxed crystal, in its magnetic order and averaged over that order's domains."], "by_quantity": ["birefringence: PBE+U, of the electrons alone, at long wavelengths; in size", "refractive index: PBE+U, of the electrons alone, at long wavelengths"], "in_general": "Perturbation theory gives the electronic permittivity and, except in most magnets, the Born charges. Where it can't take the ground state's functional, another stands in. Harmonic vibrations give the ions' part. Against measurements, r²SCAN's electronic permittivity was typically 5% off (HSE06's 2%), at worst 31% high or 66% low, and the top frequency 3%. Across 120 crystals, r²SCAN's static permittivity was typically 4% off below 20, and 21% above. Our DFT code gives the electrons' response and force constants. A repeat uses VASP. Our own scripts take slopes where runs give only forces or Berry phases, impose symmetry and sum rules, find the modes, and apply Gonze and Lee's formulas.", "caveats": ["In our tests r²SCAN's ε∞ was 7% above measurement in GaAs, but 29% in Cu₂O, whose band edge has d states."]}, "notes": ["Our DFT code calculated the response to a field and the vibrations at Γ by perturbation theory in PBE+U, for the relaxed crystal, in its magnetic order and averaged over that order's domains."], "caution": "Some of these results are doubtful; see the notes after them.", "values": {"electronic_permittivity": 9.66, "static_permittivity": 19.7, "refractive_index": 3.107, "birefringence": 0.105, "lowest_optical_vibration_at_Γ_in_cm⁻¹": 123, "highest_vibration_at_Γ_without_the_longitudinal_shift_in_cm⁻¹": 639, "highest_vibration_at_Γ_with_the_longitudinal_shift_in_cm⁻¹": 639}, "structure": {"cell": {"a": 3.091, "c": 17.214}, "sites": [["Cu", "3a", 0, 0, 0], ["Fe", "3b", 0, 0, 0.5], ["O", "6c", 0, 0, 0.1069]], "relaxed_in": "PBE+U (U = 3.5 eV on Fe)", "starting_structure": "a measured one from the Crystallography Open Database"}, "notes_on_the_results": {"notes": ["Electronic permittivity ε∞, with the ions held: 9.87 in the plane of a and b and 9.22 along c, with a mean of 9.66. Well below the gap and above the vibrations, the mean gives a refractive index of 3.107, and the birefringence is 0.105, with the lower index for a field along c. In PBE+U, whose gaps are usually too narrow, the least direct gap is only 1.02 eV, so the index and the figures that follow from it may be too large. In our tests r²SCAN's ε∞ was 7% above measurement in GaAs, but 29% in Cu₂O, whose band edge has d states.", "Born charges in e, as means over directions: Cu +0.63 (principal values +0.44, +0.44 and +1.02), Fe +3.93 (principal values +2.80, +4.50 and +4.50), O −2.28 (principal values −2.47, −2.47 and −1.91).", "Static permittivity, with the ions free and the cell held: 23.6 in the plane of a and b and 12.0 along c, with a mean of 19.7. Of the 10.1 that the ions add to the mean, 7.74 comes from the vibration at 313 cm⁻¹ (kinetic energy 75% O and 22% Fe) and 1.43 from that at 123 cm⁻¹ (55% Cu and 41% Fe). The polar vibrations' mean frequency, weighted by what each adds and taken over inverse squares, is 237 cm⁻¹.", "Optical vibrations at Γ, without the longitudinal shift, in cm⁻¹: 123* (×2), 307*, 313* (×2), 320 (×2), 585*, 639. Those marked * are infrared-active. The lowest one's kinetic energy is 55% Cu and 41% Fe, and the highest one's 100% O. With the field that a long polar wave brings, the polar vibrations reach 633 cm⁻¹ at most, so the highest frequency is still the 639 of one that isn't polar."], "on_the_method": {"caveats": ["In PBE+U, whose gaps are usually too narrow, the least direct gap is only 1.02 eV, so the index and the figures that follow from it may be too large."]}}, "run_times": {"this_calculation": ["Our DFT code, PBE+U DFPT Γ-point phonons, permittivity and Born charges with their ground state (16 atoms, 120 k-points, 480-point k-mesh for the field's response in a reduced basis, spin-polarised): 24 min on 16 vCPUs (AMD EPYC)."]}}